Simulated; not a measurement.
{"material": "amorphous SiO₂/largely crystalline HfO₂ with an oxide layer of 50% Ca and 50% Ga", "family": "dipole layers between amorphous silica and largely crystalline hafnia", "design": {"dopant": "Ca", "codopant": "Ga", "share": 50}, "added_cations_1e14_per_cm2": {"Ca": 3.63, "Ga": 3.63}, "method": "Learned potentials made this structure. NEP89 quenched the two films, and PET-MAD relaxed them, and then, with every mass set to 25 u, melted the middle of the stack at 5000 K, held it at 3200 K for 4.5 ps, cooled it to 1400 K in 9 ps and then to 100 K, and relaxed it. r²SCAN at 500 eV (PAW, Γ point, dipole correction) then relaxed it for up to 12 steps, towards 0.12 eV/Å. Atoms tagged 0 stayed where the potentials put them, and those tagged 2 moved as one body. The undoped stacks' and crystalline oxides' values were calculated beforehand in the DFT code, with the same PAW files. A threshold shift is the vacuum step of a blank, which is the same stack with a layer of HfO₂, less this stack's.", "check_against_measurements": "This method missed its check: for six elements, differences between mean shifts were 0.32 V off, where 0.25 was allowed and predicting no change gives 0.44. That supports a large change's direction, and not its size. The other quantities are unchecked. No measured shift was compared for Ca. No measured shift was compared for Ga.", "limits": "There is no silicon channel, gate metal or fixed charge, and the layer was put at the interface by hand. The potentials have no explicit long-range electrostatics. PET-MAD's energies favour large dipoles more than r²SCAN's do, so it probably exaggerates differences between layers. The slab's free faces can set its gap. The melt's height is fixed by an assumed volume for each oxide, which the added thickness mostly repeats.", "note": "This is one small glass. Its step scatters from glass to glass by 0.6 to 1.2 V, depending on the layer, so only the mean of many is a prediction. A state's shares are as the DFT code divides it among the atoms, and another division would give other shares.", "zero_of_the_shifts": "The blank only adds HfO₂ to HfO₂, which should shift nothing, yet its vacuum step lies 0.26 ± 0.05 V from that of the stack with no layer, for an unknown cause. So the zero of these shifts is unsure by about that much, and those from the blank were mostly more negative than the measured ones.", "threshold_shift_of_all_cells_V": {"mean": -0.454, "standard_error": 0.081, "cells": 127, "mean_from_the_stack_with_no_layer": -0.193}, "r2SCAN": {"vacuum_step_hafnia_less_silica_eV": -1.531, "slab_gap_eV": 3.812, "highest_filled_state_shares": {"O": 0.94, "Si": 0.01, "Hf": 0.01, "Ca": 0.02, "Ga": 0.02}, "lowest_empty_state_shares": {"O": 0.39, "Si": 0.0, "Hf": 0.61, "Ca": 0.0, "Ga": 0.0}, "threshold_shift_V": 0.797, "largest_force_left_eV_per_angstrom": 0.076, "dopants": {"Ca": {"effective_coordination_number": 4.72, "oxygen_bond_angstrom": 2.392, "share_of_its_oxygens_on_Si": 0.61, "share_of_its_oxygens_on_Hf": 0.39}, "Ga": {"effective_coordination_number": 3.91, "oxygen_bond_angstrom": 1.853, "share_of_its_oxygens_on_Si": 0.21, "share_of_its_oxygens_on_Hf": 0.64}}, "Si_O_Si_bridges": 44, "oxygens_on_one_Si": 9, "O_O_bonds": 0}, "structure_from_the_learned_potentials": {"cell_angstrom": [10.5, 10.5, 29.0], "elements": "O O Si O O O O O O O Si O O O Si Si O O Si Si O O Si Si O O Si O Si Si O Si Si Si Si Si O Si Si O Si O Si O O O O O Si O O O O O O Si O O O O O O O Si O O Si O O O O O O Hf Hf Hf O O O Hf O O O O O Hf O O O Hf Hf Hf O O O Hf O O O O O Hf O O O O O O O Hf O O O O Hf O Hf O O Hf Hf O O O Hf O O O O O Hf O Hf Hf Hf Hf O Hf O O O Hf O Hf O O Ca O Ga Ga O O O O Ca Ca O Ca O Ga O Ga", "tags": "101000101101001011110110100000111000111111111010111100001000001000010111221122212111221111121222212112122121221211111212211122222221111211122221111111111111111111", "positions_angstrom": [[8.549, 8.582, 10.393], [10.096, 2.97, 6.37], [0.901, 9.795, 11.6], [10.276, 7.886, 8.493], [8.275, 9.634, 7.849], [0.673, 5.413, 7.611], [8.18, 4.896, 10.725], [6.567, 9.819, 5.704], [1.049, 6.268, 10.059], [10.394, 0.547, 11.993], [7.968, 6.648, 6.718], [2.496, 2.353, 17.8], [10.433, 0.871, 7.914], [6.603, 4.826, 8.71], [5.672, 4.314, 14.817], [10.237, 1.318, 6.359], [3.94, 0.339, 16.005], [8.386, 2.196, 13.21], [7.702, 1.486, 11.972], [2.256, 5.537, 10.885], [8.426, 7.992, 5.863], [3.706, 2.368, 11.446], [5.098, 2.912, 12.074], [3.906, 7.888, 8.268], [3.471, 6.471, 11.229], [9.047, 0.356, 5.735], [1.273, 0.52, 8.745], [5.052, 3.951, 6.889], [8.095, 9.594, 6.236], [8.754, 8.41, 8.801], [5.719, 3.992, 11.061], [4.802, 7.636, 11.134], [3.13, 2.708, 9.973], [2.573, 0.771, 6.205], [4.541, 2.48, 7.34], [5.128, 10.182, 6.37], [0.633, 8.294, 12.045], [0.61, 3.827, 12.699], [7.467, 8.944, 11.589], [7.752, 7.918, 12.883], [6.587, 5.111, 10.311], [4.58, 7.798, 12.82], [0.828, 1.043, 13.279], [2.66, 4.251, 10.004], [1.554, 5.151, 12.358], [2.347, 10.496, 7.641], [6.094, 1.646, 12.138], [4.578, 6.407, 8.12], [9.083, 3.561, 10.304], [10.355, 3.652, 11.272], [6.027, 6.528, 10.776], [8.224, 2.206, 10.588], [7.896, 7.128, 8.287], [5.435, 1.147, 7.052], [3.135, 2.264, 6.544], [9.962, 4.317, 7.332], [5.963, 8.939, 11.138], [4.354, 2.448, 8.946], [2.32, 7.533, 8.03], [6.473, 6.124, 6.361], [8.878, 5.3, 6.608], [1.109, 0.936, 5.524], [4.092, 8.352, 9.792], [0.96, 6.769, 8.505], [9.624, 3.639, 8.778], [4.681, 8.892, 7.255], [5.628, 5.337, 7.512], [1.851, 1.851, 9.487], [3.78, 10.468, 5.446], [7.911, 10.392, 12.135], [1.481, 2.51, 13.006], [1.147, 9.952, 9.98], [5.88, 5.763, 21.544], [7.135, 2.261, 23.125], [8.979, 2.644, 15.012], [6.108, 2.085, 19.446], [8.604, 5.765, 21.73], [5.881, 2.261, 21.543], [5.843, 0.512, 23.5], [3.351, 7.443, 17.907], [5.842, 7.518, 23.5], [2.223, 9.308, 17.836], [0.182, 6.856, 14.48], [10.004, 7.529, 19.911], [0.588, 4.013, 23.492], [9.72, 7.513, 22.018], [3.412, 7.744, 15.844], [7.174, 7.774, 19.262], [7.788, 2.643, 18.588], [3.388, 0.541, 18.009], [8.882, 0.785, 18.111], [7.138, 9.26, 23.125], [7.147, 0.252, 19.087], [3.356, 2.264, 21.739], [5.884, 9.258, 21.542], [9.718, 4.013, 22.017], [0.589, 0.512, 23.492], [4.838, 9.114, 17.778], [8.605, 9.262, 21.731], [2.214, 4.032, 19.666], [4.9, 5.962, 17.892], [4.468, 7.516, 22.03], [9.696, 9.344, 17.94], [8.285, 7.511, 23.548], [3.03, 4.013, 23.552], [1.958, 0.547, 19.582], [5.842, 4.015, 23.5], [10.081, 4.077, 19.768], [8.283, 4.013, 23.544], [1.88, 9.262, 23.125], [7.858, 5.469, 18.596], [0.588, 7.513, 23.492], [4.661, 0.477, 19.867], [10.232, 2.246, 17.853], [6.091, 5.933, 19.418], [4.913, 3.55, 13.546], [1.045, 2.358, 19.392], [0.631, 5.757, 21.536], [10.088, 4.14, 13.886], [1.882, 5.761, 23.124], [7.137, 5.763, 23.125], [1.996, 7.493, 19.501], [8.564, 7.335, 16.221], [6.203, 8.94, 15.024], [9.719, 0.514, 22.019], [3.353, 9.266, 21.739], [3.029, 0.514, 23.554], [3.354, 5.765, 21.738], [0.628, 2.261, 21.537], [8.285, 0.512, 23.547], [4.469, 0.514, 22.031], [9.946, 0.538, 19.903], [8.848, 7.374, 18.193], [0.817, 9.292, 19.364], [5.858, 9.241, 19.475], [4.47, 4.016, 22.028], [10.381, 6.083, 17.743], [3.761, 4.05, 17.883], [4.678, 7.524, 19.915], [0.63, 9.258, 21.537], [8.601, 2.262, 21.731], [1.882, 2.263, 23.124], [3.028, 7.513, 23.553], [1.051, 5.705, 19.382], [5.008, 2.039, 17.846], [6.984, 3.379, 15.149], [9.752, 6.611, 12.393], [9.29, 4.256, 16.33], [9.0, 4.012, 18.178], [4.576, 9.145, 15.825], [1.928, 10.328, 12.897], [4.62, 4.003, 16.041], [8.17, 0.966, 16.151], [6.082, 5.818, 14.483], [5.81, 1.572, 15.787], [2.263, 7.595, 13.742], [10.472, 1.115, 14.639], [8.546, 9.259, 15.0], [5.11, 3.999, 19.669], [9.875, 5.975, 15.822], [2.43, 5.609, 17.719], [6.081, 7.5, 13.834]]}, "structure_after_r2SCAN": {"cell_angstrom": [10.5, 10.5, 29.0], "elements": "O O Si O O O O O O O Si O O O Si Si O O Si Si O O Si Si O O Si O Si Si O Si Si Si Si Si O Si Si O Si O Si O O O O O Si O O O O O O Si O O O O O O O Si O O Si O O O O O O Hf Hf Hf O O O Hf O O O O O Hf O O O Hf Hf Hf O O O Hf O O O O O Hf O O O O O O O Hf O O O O Hf O Hf O O Hf Hf O O O Hf O O O O O Hf O Hf Hf Hf Hf O Hf O O O Hf O Hf O O Ca O Ga Ga O O O O Ca Ca O Ca O Ga O Ga", "tags": "101000101101001011110110100000111000111111111010111100001000001000010111221122212111221111121222212112122121221211111212211122222221111211122221111111111111111111", "positions_angstrom": [[8.624, 8.652, 10.38], [10.096, 2.97, 6.37], [0.947, 9.832, 11.569], [10.276, 7.886, 8.493], [8.275, 9.634, 7.849], [0.673, 5.413, 7.611], [8.228, 4.968, 10.702], [6.567, 9.819, 5.704], [1.073, 6.274, 10.058], [10.416, 0.558, 11.974], [7.968, 6.648, 6.718], [2.507, 2.885, 17.391], [10.433, 0.871, 7.914], [6.603, 4.826, 8.71], [5.744, 4.619, 14.676], [10.237, 1.318, 6.359], [3.863, 0.787, 15.535], [8.312, 2.259, 13.274], [7.672, 1.592, 11.992], [2.329, 5.56, 10.829], [8.426, 7.992, 5.863], [3.699, 2.475, 11.436], [5.101, 3.0, 12.04], [3.906, 7.888, 8.268], [3.528, 6.507, 11.211], [9.047, 0.356, 5.735], [1.273, 0.52, 8.745], [5.052, 3.951, 6.889], [8.095, 9.594, 6.236], [8.754, 8.41, 8.801], [5.776, 4.034, 11.032], [4.863, 7.711, 11.074], [3.123, 2.741, 9.944], [2.573, 0.771, 6.205], [4.541, 2.48, 7.34], [5.128, 10.182, 6.37], [0.712, 8.32, 11.937], [0.695, 3.843, 12.623], [7.51, 9.052, 11.519], [7.818, 8.055, 12.793], [6.627, 5.167, 10.293], [4.641, 7.961, 12.72], [0.866, 1.066, 13.255], [2.716, 4.302, 9.899], [1.677, 5.118, 12.29], [2.347, 10.496, 7.641], [6.054, 1.698, 12.183], [4.578, 6.407, 8.12], [9.102, 3.607, 10.301], [10.408, 3.658, 11.218], [6.074, 6.59, 10.731], [8.194, 2.293, 10.612], [7.896, 7.128, 8.287], [5.435, 1.147, 7.052], [3.135, 2.264, 6.544], [9.962, 4.317, 7.332], [6.033, 9.019, 10.994], [4.354, 2.448, 8.946], [2.32, 7.533, 8.03], [6.473, 6.124, 6.361], [8.878, 5.3, 6.608], [1.109, 0.936, 5.524], [4.086, 8.398, 9.773], [0.96, 6.769, 8.505], [9.624, 3.639, 8.778], [4.681, 8.892, 7.255], [5.628, 5.337, 7.512], [1.849, 1.867, 9.483], [3.78, 10.468, 5.446], [7.917, 10.499, 12.11], [1.53, 2.518, 12.969], [1.172, 9.961, 9.956], [5.942, 6.297, 21.157], [7.197, 2.795, 22.738], [9.022, 2.954, 14.996], [6.085, 2.597, 19.017], [8.666, 6.299, 21.344], [5.943, 2.796, 21.156], [5.905, 1.046, 23.113], [3.383, 7.971, 17.576], [5.904, 8.052, 23.113], [2.24, 9.797, 17.441], [0.324, 6.915, 14.194], [10.04, 8.04, 19.541], [0.65, 4.548, 23.105], [9.782, 8.047, 21.632], [3.437, 8.146, 15.516], [7.156, 8.329, 18.78], [7.828, 3.132, 18.289], [3.413, 1.066, 17.547], [8.873, 1.229, 17.829], [7.199, 9.794, 22.738], [7.184, 0.773, 18.862], [3.418, 2.798, 21.353], [5.946, 9.792, 21.155], [9.78, 4.547, 21.63], [0.651, 1.047, 23.106], [4.839, 9.684, 17.376], [8.667, 9.796, 21.345], [2.21, 4.524, 19.289], [4.919, 6.506, 17.529], [4.53, 8.05, 21.643], [9.75, 9.839, 17.626], [8.347, 8.046, 23.162], [3.092, 4.548, 23.165], [2.008, 1.071, 19.145], [5.904, 4.55, 23.114], [10.107, 4.561, 19.385], [8.345, 4.547, 23.157], [1.942, 9.796, 22.738], [7.877, 6.014, 18.289], [0.65, 8.047, 23.106], [4.662, 1.011, 19.48], [10.217, 2.664, 17.35], [6.105, 6.487, 19.035], [5.001, 3.674, 13.502], [1.038, 2.843, 18.948], [0.693, 6.291, 21.149], [10.15, 4.18, 13.773], [1.944, 6.295, 22.737], [7.199, 6.297, 22.738], [2.036, 8.02, 19.168], [8.672, 7.858, 15.853], [6.189, 9.391, 14.716], [9.78, 1.048, 21.632], [3.415, 9.8, 21.353], [3.091, 1.048, 23.168], [3.416, 6.299, 21.351], [0.69, 2.795, 21.151], [8.346, 1.046, 23.16], [4.531, 1.048, 21.644], [10.039, 1.104, 19.534], [8.879, 7.92, 17.832], [0.881, 9.805, 18.982], [5.849, 9.792, 19.086], [4.532, 4.55, 21.641], [10.39, 6.572, 17.427], [3.728, 4.588, 17.562], [4.702, 8.073, 19.535], [0.692, 9.793, 21.151], [8.663, 2.796, 21.344], [1.944, 2.797, 22.737], [3.09, 8.047, 23.166], [1.079, 6.228, 19.03], [5.075, 2.427, 17.365], [7.011, 3.684, 15.117], [9.772, 6.704, 12.224], [9.211, 4.734, 16.074], [8.949, 4.546, 17.894], [4.502, 9.596, 15.401], [1.973, 10.364, 12.848], [4.561, 4.575, 15.778], [8.104, 1.25, 15.939], [6.246, 6.059, 14.226], [5.877, 1.746, 15.174], [2.368, 7.606, 13.512], [10.462, 1.133, 14.58], [8.665, 9.838, 14.632], [5.12, 4.51, 19.264], [9.883, 6.389, 15.575], [2.438, 6.152, 17.387], [6.167, 7.788, 13.75]]}, "run_times": ["melt and quench of 2 cells with the learned potential PET-MAD, 64 runs (162 atoms): 1,924 to 5,153 s each on 4 vCPUs (AMD EPYC, Intel Xeon).", "r²SCAN relaxation, 127 runs (162 atoms): 104 to 951 s each on 16 vCPUs (AMD EPYC, Intel Xeon).", "HSE06 single point, 4 runs (162 atoms): 453 to 1,264 s each on 16 vCPUs (AMD EPYC, Intel Xeon)."]}